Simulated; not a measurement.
{"formula": "C12H14BiBr5N2", "space_group": "P2_1", "property": "orbital make-up of the electronic states", "method": {"name": "r²SCAN+rVV10, with Löwdin's projections of the states", "program": "our DFT code", "known_error": "In our tests on 61 crystals, our DFT code and VASP agreed within 0.05 eV on a centre and 1 point on a share nine times in ten, but another choice of orbitals often changes a share by 10 to 60% of itself, and typically moves a centre by 0.1 eV, or by 0.3 for an early metal's d and 0.7 for a metal's p."}, "notes": ["Our DFT code projects the states on free atoms' orbitals, made orthogonal by Löwdin's method, and our own script averages over energy, so counts and shares are approximate.", "A shell's centre is the mean energy of the middle 80% of its filled states, over all its element's atoms, and its marks are the means around their 10% and 90% points. Its count includes its share of the bonds, so a formally empty shell has one too.", "Energies are from the valence-band top, and states are counted down to −12 eV, or −17 for Bi 6s. A shell may have gaps between its marks, so its centre is a mean and needn't be a level. Weight in a distant band can pull a mark far out, and the centre too.", "The shares of the highest filled and the lowest empty state are means over any states that are degenerate with them. Those within 0.3 eV can differ, since a flatter band nearby can outweigh that state.", "The rest of the states lies in shells that aren't named, such as most elements' outer s, or in no orbital, as between the atoms.", "These states are calculated without spin–orbit coupling, which would split Bi 6p and Br 4p.", "The remaining notes are on the crystal's structure and ground state.", "Without spin–orbit coupling, the gap in r²SCAN+rVV10 of a compound of Pb, Bi or Po can be far wider than the real one, as it is in PbTe and Bi₂Te₃.", "With spin–orbit coupling a gap in r²SCAN+rVV10 is usually too narrow, so it needn't be nearer the real one than the gap without."], "caution": "Some of these results are doubtful; see the notes after them.", "structure": {"cell": {"a": 5.815, "b": 16.371, "c": 10.116, "beta": 101.72}, "sites": [["N", "2a", 0.0202, 0.0041, 0.3555], ["N", "2a", 0.0212, 0.0951, 0.8471], ["H", "2a", -0.0164, 0.4715, 0.2052], ["H", "2a", 0.1087, 0.4942, 0.0635], ["H", "2a", 0.206, 0.1021, 0.4583], ["H", "2a", 0.104, 0.6016, 0.5448], ["H", "2a", 0.0018, 0.1286, 0.3086], ["H", "2a", 0.2045, 0.9969, 0.9503], ["H", "2a", 0.1837, 0.4714, 0.5069], ["H", "2a", 0.2488, 0.6191, 0.0525], ["H", "2a", 0.2774, 0.7639, 0.1161], ["H", "2a", 0.1987, 0.3266, 0.569], ["H", "2a", 0.2257, 0.886, 0.1387], ["H", "2a", 0.231, 0.0288, 0.2186], ["H", "2a", 0.2975, 0.2237, 0.6784], ["H", "2a", 0.2979, 0.0793, 0.7497], ["Bi", "2a", 0.4958, 0.2995, 0.2444], ["C", "2a", 0.009, 0.8426, 0.2759], ["C", "2a", 0.0048, 0.2574, 0.7712], ["C", "2a", 0.0337, 0.0086, 0.8855], ["C", "2a", 0.0316, 0.0899, 0.3979], ["C", "2a", 0.1344, 0.6454, 0.1134], ["C", "2a", 0.0956, 0.449, 0.5843], ["C", "2a", 0.1461, 0.7266, 0.1495], ["C", "2a", 0.1035, 0.3681, 0.6218], ["C", "2a", 0.1337, 0.9011, 0.2183], ["C", "2a", 0.1375, 0.9809, 0.2599], ["C", "2a", 0.1706, 0.204, 0.7367], ["C", "2a", 0.1756, 0.1237, 0.7755], ["Br", "2a", 0.0034, 0.2977, 0.2357], ["Br", "2a", 0.4263, 0.7228, 0.4993], ["Br", "2a", 0.4251, 0.3791, 0.9902], ["Br", "2a", 0.4722, 0.9574, 0.6313], ["Br", "2a", 0.4706, 0.1417, 0.1224]], "relaxed_in": "r²SCAN+rVV10", "starting_structure": "a measured one from the Crystallography Open Database"}, "values": {"filled_shells": {"N 2p": {"electrons_per_atom": 2.7, "centre_eV": -6.5, "lower_mark_eV": -10.3, "upper_mark_eV": -2.7}, "H 1s": {"electrons_per_atom": 0.7, "centre_eV": -6.1, "lower_mark_eV": -9.8, "upper_mark_eV": -4.1}, "Bi 6s": {"electrons_per_atom": 2.0, "centre_eV": -9.46, "lower_mark_eV": -12.9, "upper_mark_eV": -3.0}, "Bi 6p": {"electrons_per_atom": 1.7, "centre_eV": -2.97, "lower_mark_eV": -3.9, "upper_mark_eV": -2.3}, "C 2p": {"electrons_per_atom": 2.8, "centre_eV": -5.59, "lower_mark_eV": -9.6, "upper_mark_eV": -2.1}, "Br 4p": {"electrons_per_atom": 5.5, "centre_eV": -1.17, "lower_mark_eV": -2.9, "upper_mark_eV": -0.5}}, "shares_within_0.3_eV_of_the_valence_band_top_percent": {"Br 4p": 84, "Bi 6s": 12, "C 2p": 2, "Bi 6p": 1, "the rest": 1}, "shares_within_0.3_eV_of_the_conduction_band_bottom_percent": {"C 2p": 69, "N 2p": 23, "H 1s": 3, "Br 4p": 2, "Bi 6p": 1, "the rest": 3}, "shares_of_the_highest_filled_state_percent": {"Br 4p": 83, "Bi 6s": 15, "C 2p": 1, "the rest": 1}, "shares_of_the_lowest_empty_state_percent": {"C 2p": 70, "N 2p": 23, "H 1s": 2, "Br 4p": 2, "the rest": 3}}, "ground_state": {"method": "r²SCAN+rVV10", "program": "our DFT code", "energy_above_hull_meV_per_atom": 163, "magnetic_order": "none"}, "notes_on_the_results": {"notes": ["What a shell has below the lowest energy that is counted, as in the 2s bands of N, O and F, is left out, so its count can be short. That limit may run through a band here, so the marks and centres of N 2p may depend on it."]}, "run_times": {"this_property": ["Our DFT code, r²SCAN+rVV10 single point with density of states (68 atoms, 45 k-points, 240-point k-mesh for the density of states): 7.5 min on 16 vCPUs (AMD EPYC)."]}}